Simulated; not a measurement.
{"formula": "Sc3In", "space_group": "P6_3/mmc", "property": "relaxed structure and ground state", "method": {"name": "BEEF-vdW", "program": "VASP 6.6.1", "in_general": "The crystal is relaxed with density functional theory in VASP, a plane-wave PAW code, using BEEF-vdW, a nonlocal van der Waals functional that was trained on molecules, solids and surfaces, with spin. DFT starts from a learned potential's guess (PET-MAD or PET-OMat) where that lies near the starting structure, and from the starting structure too where the guess goes far. A few collinear magnetic orders are tried wherever a moment survives, and the relaxation keeps the starting symmetry unless such an order lowers it. All this is at 0 K, for perfectly ordered crystals, without zero-point energy, spin–orbit coupling or a Hubbard U. VASP gives the energies, forces and stresses, and our own optimiser moves the atoms and the cell, with the stress corrected for the finite cutoff."}, "structure": {"cell": {"a": 6.425, "c": 5.231}, "sites": [["Sc", "6h", 0.8318, 0.6636, 0.25], ["In", "2c", "1/3", "2/3", 0.25]], "relaxed_in": "BEEF-vdW", "starting_structure": "a measured one from the Crystallography Open Database", "before_relaxation": {"space_group": "P6_3/mmc", "cell": {"a": 6.421, "c": 5.183}, "sites": [["Sc", "6h", 0.833, 0.666, 0.25], ["In", "2c", "1/3", "2/3", 0.25]]}}, "values": {"volume_Å3_per_atom": 23.38, "density_g_per_cm3": 4.43, "formation_energy_eV_per_atom": -0.282, "band_gap_eV": 0.0, "magnetic_order": "ferromagnetic", "net_spin_moment_μB_per_formula_unit": 1.67, "largest_atomic_spin_moment_μB": 0.4}, "measured": ["Measured at an unlisted temperature: a = 6.421 Å and c = 5.183 Å (Compton and Matthias, Acta Crystallographica 15, 94, 1962; COD 2310365). The relaxed volume is 1.1% larger. In the measured cell, the relaxed fractional coordinates put every atom within 0.02 Å of its measured place."], "notes_on_the_results": {"notes": ["Relaxed Sc₃In: space group P6_3/mmc, 8 atoms in the primitive cell, 23.38 Å³ per atom, 4.43 g/cm³", "Neighbours: Sc has 8 Sc (2 at 3.18, 4 at 3.22 and 2 at 3.24 Å) and 4 In (2 at 3.20 and 2 at 3.21 Å) [anticuboctahedron]. In has 12 Sc (6 at 3.20 and 6 at 3.21 Å) [anticuboctahedron].", "Formation energy: −0.282 eV per atom, from hcp Sc (space group P6_3/mmc, ferromagnetic in BEEF-vdW, unlike the real metal) and tetragonal In (space group I4/mmm).", "Magnetism: ferromagnetic, with a net moment of 1.67 μB per formula unit (μ₀M = 0.208 T). The moments within atomic spheres, whose radii are about 0.4 of each atom's shortest bond and so grow with it, are Sc 0.40 μB.", "This is the lowest state found from nine collinear starts. On the structure relaxed from parallel spins, rougher runs with fewer k-points give the states these energies in meV per Sc, by the share of Sc–Sc pairs that are opposed: parallel, 0; 1/3 at 3.22 Å and 1/3 at 4.53 Å, +6.4; half at 3.22 Å and half at 4.53 Å (0.3 μB on Sc), +9.6; none at 3.22 Å and half at 4.53 Å (0.3 μB on only 2/3 of the Sc), +12.4. With each relaxed and with the full k-points, the best other state lies 6.2 meV per Sc higher. The list leaves out further states, from +17.9 up.", "Band gap (BEEF-vdW): none, so it is a metal. The density of states at the Fermi level, averaged over about 0.1 eV, is 1.06 per eV per atom. Its spin polarisation is 54%, in favour of the majority spin."]}, "run_times": {"this_calculation": ["VASP, BEEF-vdW single point, 9 runs (8 atoms): from 47 s (150 k-points, light settings) to 4.0 min (288 k-points, spin-polarised) on 16 vCPUs, summing to 22 min.", "VASP, BEEF-vdW single point, 4 runs (16 atoms, spin-polarised): from 2.5 min (75 k-points, light settings) to 11 min (108 k-points, light settings) on 32 vCPUs, summing to 31 min.", "The learned potential PET-OMat, finite-difference Hessian to precondition DFT's relaxation, 2 runs: 10 s (8 atoms) and 14 s (16 atoms) on 4 vCPUs.", "VASP, BEEF-vdW relaxation (8 atoms, 150 k-points, spin-polarised, 4 steps): 5.1 min on 16 vCPUs (Intel Xeon).", "VASP, BEEF-vdW relaxation (16 atoms, 144 k-points, spin-polarised, 3 steps): 23 min on 32 vCPUs (Intel Xeon).", "VASP, BEEF-vdW single point with band energies (8 atoms, 288 k-points, bands at 68 k-points, spin-polarised): 12 min on 16 vCPUs (Intel Xeon).", "Together these used 39 vCPU-hours."]}}